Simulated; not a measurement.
{"material": "amorphous Ga₀.₉Al₀.₁O₁.₅ on GaN", "family": "amorphous insulators on GaN and silicon carbide", "design": {"channel": "GaN", "host": "Ga", "guest": "Al", "share": 0.1, "nitrogen": 0}, "what": "one periodic stack of amorphous Ga₀.₉Al₀.₁O₁.₅ and GaN(0001), with two interfaces", "formula": "Al5Ga167H18N120O87", "method": "Quenched from the melt with the learned potential PET-MAD, and partly relaxed in r²SCAN with the channel's inner planes held. The barriers use this stack's line-up, HSE06 edges for the channel, and dielectric-dependent PBE0 edges for the vibrating glass. The channel is two mirrored halves, whose backs are capped with hydrogen and face each other across a gap.", "check_against_measurements": {"summary": "Barriers for holes were compared with 18 photoemission values from three groups, mostly of simple oxides on GaN. A change of insulator within one group's values was 0.63 eV off, against 1.03 eV for predicting no change, but among the metal oxides alone it was hardly better than predicting no change. Barriers for electrons failed the same check (1.6 eV off, no better than no change), and oxynitrides, the interface's own dipole and the other properties are unchecked.", "properties": {"barrier for holes": {"bar": "missed, with an error in a change of 0.63 eV, where 0.5 was allowed and predicting no change gives 1.03", "least_change_taken_as_resolved": "0.65 eV"}}, "failed": {"barrier for electrons": "an error in a change of 1.63 eV, against a bar of 0.50 and 1.60 for predicting no change"}}, "known_limit": "Against 12 measured cases on GaN and SiC, ten of this method's conduction edges were within about 0.8 eV, as often high as low. MgO's was about 3 eV too low, and that of an oxide of Al and Ti 1.5 eV too high. So a change in the barrier for electrons between insulators was no better than predicting none.", "caveats": ["By our own rule, a cell is partly crystallised if its cations' strongest Bragg peak is over half a perfect crystal's. Glassy ones have 0.15 to 0.4 of it, and some lie between.", "The hybrid's gaps of these glasses can miss those of real films by about 2 eV either way. Silica's is 9.9 eV against a measured 8.9 (Afanas'ev and Stesmans, 2000), and MgO's barriers on GaN are 2.3 eV for holes and 0.1 for electrons, against a measured 1.2 and 2.8 (Supardan and colleagues, 2019)."], "against_photoemission": "This very pair wasn't compared. In the check's Ga₂O₃ on GaN, the insulator's conduction edge over the channel's valence edge is 0.38 eV below one group's measured value, and the barrier for holes is within 0.1 eV of one group's measured value. This design may miss by another amount.", "quench_ps": 13.8, "partly_crystallised": false, "strongest_bragg_peak_of_the_cations": 0.192, "barriers_ev": {"electrons": 0.702, "holes": 1.078}, "r2scan_gap_at_one_k_point_ev": 1.984, "largest_force_left_ev_angstrom": 0.095, "structure_from_learned_potential": {"lattice_angstrom": [[9.567, 5.524, 0.0], [-9.567, 5.524, 0.0], [0.0, 0.0, 48.096]], "sites_fractional": [["Ga", 0.9999, 0.5048, 0.5828], ["Ga", 0.1701, 0.8344, 0.5818], ["Ga", 0.0023, 1.0, 0.5839], ["Ga", 0.1677, 0.3366, 0.5813], ["Ga", 0.337, 0.6685, 0.5845], ["Ga", 0.3369, 0.1685, 0.5823], ["Ga", 0.5021, 0.5022, 0.5834], ["Ga", 0.666, 0.8331, 0.5842], ["Ga", 0.5078, 0.0024, 0.5827], ["Ga", 0.67, 0.3372, 0.5815], ["Ga", 0.8328, 0.6672, 0.585], ["Ga", 0.8383, 0.1704, 0.5834], ["N", 0.1705, 0.6664, 0.5699], ["N", 0.3393, 0.0029, 0.5701], ["N", 0.1682, 0.1676, 0.57], ["N", 0.336, 0.5021, 0.57], ["N", 0.501, 0.8332, 0.5697], ["N", 0.502, 0.3358, 0.5695], ["N", 0.6688, 0.6684, 0.5703], ["N", 0.8347, 0.0005, 0.5712], ["N", 0.6718, 0.1708, 0.5694], ["N", 0.8346, 0.505, 0.5695], ["N", 0.9989, 0.8326, 0.5705], ["N", 0.0021, 0.3377, 0.5695], ["Ga", 0.1676, 0.6661, 0.5295], ["Ga", 0.3345, 0.0005, 0.5293], ["Ga", 0.1665, 0.1664, 0.5293], ["Ga", 0.3342, 0.501, 0.5294], ["Ga", 0.5, 0.8328, 0.5295], ["Ga", 0.5002, 0.334, 0.5291], ["Ga", 0.6673, 0.667, 0.5298], ["Ga", 0.8333, 0.9998, 0.53], ["Ga", 0.6674, 0.1671, 0.5291], ["Ga", 0.8337, 0.5013, 0.5292], ["Ga", 0.9989, 0.8328, 0.5297], ["Ga", 0.9998, 0.3339, 0.5291], ["N", 0.0, 0.5, 0.5161], ["N", 0.1667, 0.8333, 0.5161], ["N", 0.0, 0.0, 0.5161], ["N", 0.1667, 0.3333, 0.5161], ["N", 0.3333, 0.6667, 0.5161], ["N", 0.3333, 0.1667, 0.5161], ["N", 0.5, 0.5, 0.5161], ["N", 0.6667, 0.8333, 0.5161], ["N", 0.5, 0.0, 0.5161], ["N", 0.6667, 0.3333, 0.5161], ["N", 0.8333, 0.6667, 0.5161], ["N", 0.8333, 0.1667, 0.5161], ["Ga", 0.0, 0.5, 0.4754], ["Ga", 0.1667, 0.8333, 0.4754], ["Ga", 0.0, 0.0, 0.4754], ["Ga", 0.1667, 0.3333, 0.4754], ["Ga", 0.3333, 0.6667, 0.4754], ["Ga", 0.3333, 0.1667, 0.4754], ["Ga", 0.5, 0.5, 0.4754], ["Ga", 0.6667, 0.8333, 0.4754], ["Ga", 0.5, 0.0, 0.4754], ["Ga", 0.6667, 0.3333, 0.4754], ["Ga", 0.8333, 0.6667, 0.4754], ["Ga", 0.8333, 0.1667, 0.4754], ["N", 0.1667, 0.6667, 0.4621], ["N", 0.3333, 1.0, 0.4621], ["N", 0.1667, 0.1667, 0.4621], ["N", 0.3333, 0.5, 0.4621], ["N", 0.5, 0.8333, 0.4621], ["N", 0.5, 0.3333, 0.4621], ["N", 0.6667, 0.6667, 0.4621], ["N", 0.8333, 1.0, 0.4621], ["N", 0.6667, 0.1667, 0.4621], ["N", 0.8333, 0.5, 0.4621], ["N", 0.0, 0.8333, 0.4621], ["N", 1.0, 0.3333, 0.4621], ["Ga", 0.1667, 0.6667, 0.4214], ["Ga", 0.3333, 1.0, 0.4214], ["Ga", 0.1667, 0.1667, 0.4214], ["Ga", 0.3333, 0.5, 0.4214], ["Ga", 0.5, 0.8333, 0.4214], ["Ga", 0.5, 0.3333, 0.4214], ["Ga", 0.6667, 0.6667, 0.4214], ["Ga", 0.8333, 1.0, 0.4214], ["Ga", 0.6667, 0.1667, 0.4214], ["Ga", 0.8333, 0.5, 0.4214], ["Ga", 0.0, 0.8333, 0.4214], ["Ga", 1.0, 0.3333, 0.4214], ["N", 0.0, 0.5, 0.4081], ["N", 0.1667, 0.8333, 0.4081], ["N", 0.0, 0.0, 0.4081], ["N", 0.1667, 0.3333, 0.4081], ["N", 0.3333, 0.6667, 0.4081], ["N", 0.3333, 0.1667, 0.4081], ["N", 0.5, 0.5, 0.4081], ["N", 0.6667, 0.8333, 0.4081], ["N", 0.5, 0.0, 0.4081], ["N", 0.6667, 0.3333, 0.4081], ["N", 0.8333, 0.6667, 0.4081], ["N", 0.8333, 0.1667, 0.4081], ["Ga", 0.0, 0.5, 0.3674], ["Ga", 0.1667, 0.8333, 0.3674], ["Ga", 0.0, 0.0, 0.3674], ["Ga", 0.1667, 0.3333, 0.3674], ["Ga", 0.3333, 0.6667, 0.3674], ["Ga", 0.3333, 0.1667, 0.3674], ["Ga", 0.5, 0.5, 0.3674], ["Ga", 0.6667, 0.8333, 0.3674], ["Ga", 0.5, 0.0, 0.3674], ["Ga", 0.6667, 0.3333, 0.3674], ["Ga", 0.8333, 0.6667, 0.3674], ["Ga", 0.8333, 0.1667, 0.3674], ["N", 0.1667, 0.6667, 0.3541], ["N", 0.3333, 1.0, 0.3541], ["N", 0.1667, 0.1667, 0.3541], ["N", 0.3333, 0.5, 0.3541], ["N", 0.5, 0.8333, 0.3541], ["N", 0.5, 0.3333, 0.3541], ["N", 0.6667, 0.6667, 0.3541], ["N", 0.8333, 1.0, 0.3541], ["N", 0.6667, 0.1667, 0.3541], ["N", 0.8333, 0.5, 0.3541], ["N", 0.0, 0.8333, 0.3541], ["N", 1.0, 0.3333, 0.3541], ["H", 0.3333, 1.0, 0.3328], ["H", 0.1667, 0.1667, 0.3328], ["H", 0.3333, 0.5, 0.3328], ["H", 0.5, 0.8333, 0.3328], ["H", 0.6667, 0.6667, 0.3328], ["H", 0.6667, 0.1667, 0.3328], ["H", 0.8333, 0.5, 0.3328], ["H", 0.0, 0.8333, 0.3328], ["H", 1.0, 0.3333, 0.3328], ["Ga", 0.0049, 0.4984, 0.0003], ["Ga", 0.1634, 0.8293, 0.0015], ["Ga", 0.9981, 0.9983, 0.0019], ["Ga", 0.1649, 0.3314, 0.0012], ["Ga", 0.3319, 0.6608, 0.9989], ["Ga", 0.3292, 0.1596, 0.999], ["Ga", 0.5025, 0.4905, 0.9992], ["Ga", 0.6601, 0.8277, 0.9961], ["Ga", 0.4951, 0.9986, 0.0013], ["Ga", 0.6708, 0.3333, 0.0023], ["Ga", 0.8369, 0.6683, 0.0013], ["Ga", 0.829, 0.1615, 0.9991], ["N", 0.169, 0.6642, 0.0136], ["N", 0.3288, 0.9971, 0.0143], ["N", 0.1668, 0.1653, 0.0136], ["N", 0.3371, 0.496, 0.0131], ["N", 0.4978, 0.8302, 0.0118], ["N", 0.498, 0.3248, 0.0129], ["N", 0.6653, 0.6645, 0.0117], ["N", 0.8259, 0.9922, 0.0122], ["N", 0.665, 0.1641, 0.0142], ["N", 0.838, 0.5014, 0.0138], ["N", 0.999, 0.8332, 0.0149], ["N", 0.9959, 0.3285, 0.0135], ["Ga", 0.1675, 0.6664, 0.054], ["Ga", 0.3329, 0.0002, 0.0543], ["Ga", 0.1673, 0.1667, 0.0541], ["Ga", 0.3342, 0.4997, 0.0536], ["Ga", 0.5001, 0.8326, 0.0531], ["Ga", 0.4991, 0.3321, 0.0539], ["Ga", 0.6663, 0.6671, 0.0532], ["Ga", 0.8313, 0.9985, 0.0533], ["Ga", 0.6668, 0.1662, 0.0543], ["Ga", 0.8346, 0.5006, 0.0543], ["Ga", 0.0001, 0.8335, 0.0547], ["Ga", 0.999, 0.3324, 0.0539], ["N", 0.0, 0.5, 0.0673], ["N", 0.1667, 0.8333, 0.0673], ["N", 0.0, 0.0, 0.0673], ["N", 0.1667, 0.3333, 0.0673], ["N", 0.3333, 0.6667, 0.0673], ["N", 0.3333, 0.1667, 0.0673], ["N", 0.5, 0.5, 0.0673], ["N", 0.6667, 0.8333, 0.0673], ["N", 0.5, 0.0, 0.0673], ["N", 0.6667, 0.3333, 0.0673], ["N", 0.8333, 0.6667, 0.0673], ["N", 0.8333, 0.1667, 0.0673], ["Ga", 0.0, 0.5, 0.108], ["Ga", 0.1667, 0.8333, 0.108], ["Ga", 0.0, 0.0, 0.108], ["Ga", 0.1667, 0.3333, 0.108], ["Ga", 0.3333, 0.6667, 0.108], ["Ga", 0.3333, 0.1667, 0.108], ["Ga", 0.5, 0.5, 0.108], ["Ga", 0.6667, 0.8333, 0.108], ["Ga", 0.5, 0.0, 0.108], ["Ga", 0.6667, 0.3333, 0.108], ["Ga", 0.8333, 0.6667, 0.108], ["Ga", 0.8333, 0.1667, 0.108], ["N", 0.1667, 0.6667, 0.1213], ["N", 0.3333, 1.0, 0.1213], ["N", 0.1667, 0.1667, 0.1213], ["N", 0.3333, 0.5, 0.1213], ["N", 0.5, 0.8333, 0.1213], ["N", 0.5, 0.3333, 0.1213], ["N", 0.6667, 0.6667, 0.1213], ["N", 0.8333, 1.0, 0.1213], ["N", 0.6667, 0.1667, 0.1213], ["N", 0.8333, 0.5, 0.1213], ["N", 0.0, 0.8333, 0.1213], ["N", 1.0, 0.3333, 0.1213], ["Ga", 0.1667, 0.6667, 0.162], ["Ga", 0.3333, 1.0, 0.162], ["Ga", 0.1667, 0.1667, 0.162], ["Ga", 0.3333, 0.5, 0.162], ["Ga", 0.5, 0.8333, 0.162], ["Ga", 0.5, 0.3333, 0.162], ["Ga", 0.6667, 0.6667, 0.162], ["Ga", 0.8333, 1.0, 0.162], ["Ga", 0.6667, 0.1667, 0.162], ["Ga", 0.8333, 0.5, 0.162], ["Ga", 0.0, 0.8333, 0.162], ["Ga", 1.0, 0.3333, 0.162], ["N", 0.0, 0.5, 0.1753], ["N", 0.1667, 0.8333, 0.1753], ["N", 0.0, 0.0, 0.1753], ["N", 0.1667, 0.3333, 0.1753], ["N", 0.3333, 0.6667, 0.1753], ["N", 0.3333, 0.1667, 0.1753], ["N", 0.5, 0.5, 0.1753], ["N", 0.6667, 0.8333, 0.1753], ["N", 0.5, 0.0, 0.1753], ["N", 0.6667, 0.3333, 0.1753], ["N", 0.8333, 0.6667, 0.1753], ["N", 0.8333, 0.1667, 0.1753], ["Ga", 0.0, 0.5, 0.216], ["Ga", 0.1667, 0.8333, 0.216], ["Ga", 0.0, 0.0, 0.216], ["Ga", 0.1667, 0.3333, 0.216], ["Ga", 0.3333, 0.6667, 0.216], ["Ga", 0.3333, 0.1667, 0.216], ["Ga", 0.5, 0.5, 0.216], ["Ga", 0.6667, 0.8333, 0.216], ["Ga", 0.5, 0.0, 0.216], ["Ga", 0.6667, 0.3333, 0.216], ["Ga", 0.8333, 0.6667, 0.216], ["Ga", 0.8333, 0.1667, 0.216], ["N", 0.1667, 0.6667, 0.2293], ["N", 0.3333, 1.0, 0.2293], ["N", 0.1667, 0.1667, 0.2293], ["N", 0.3333, 0.5, 0.2293], ["N", 0.5, 0.8333, 0.2293], ["N", 0.5, 0.3333, 0.2293], ["N", 0.6667, 0.6667, 0.2293], ["N", 0.8333, 1.0, 0.2293], ["N", 0.6667, 0.1667, 0.2293], ["N", 0.8333, 0.5, 0.2293], ["N", 0.0, 0.8333, 0.2293], ["N", 1.0, 0.3333, 0.2293], ["H", 0.3333, 1.0, 0.2505], ["H", 0.1667, 0.1667, 0.2505], ["H", 0.3333, 0.5, 0.2505], ["H", 0.5, 0.8333, 0.2505], ["H", 0.6667, 0.6667, 0.2505], ["H", 0.6667, 0.1667, 0.2505], ["H", 0.8333, 0.5, 0.2505], ["H", 0.0, 0.8333, 0.2505], ["H", 1.0, 0.3333, 0.2505], ["O", 0.0931, 0.1488, 0.9105], ["O", 0.6881, 0.1868, 0.7109], ["O", 0.3754, 0.9583, 0.9119], ["O", 0.382, 0.8724, 0.6654], ["Ga", 0.7439, 0.9193, 0.6946], ["O", 0.0309, 0.2319, 0.7608], ["Ga", 0.6101, 0.1434, 0.7458], ["O", 0.0208, 0.5053, 0.961], ["O", 0.7026, 0.353, 0.9636], ["O", 0.8041, 0.6436, 0.6243], ["O", 0.2413, 0.3692, 0.7147], ["O", 0.0124, 0.9491, 0.7671], ["Ga", 0.1522, 0.4484, 0.883], ["Ga", 0.9959, 0.9694, 0.7303], ["O", 0.7661, 0.0632, 0.9078], ["Ga", 0.7495, 0.6098, 0.733], ["O", 0.1631, 0.3428, 0.6207], ["Ga", 0.7584, 0.658, 0.899], ["O", 0.0378, 0.3744, 0.9157], ["O", 0.363, 0.6714, 0.6229], ["O", 0.5247, 0.478, 0.9604], ["O", 0.3029, 0.146, 0.9591], ["O", 0.1536, 0.8382, 0.964], ["Ga", 0.1493, 0.2608, 0.7921], ["Ga", 0.3636, 0.9897, 0.8453], ["O", 0.1653, 0.484, 0.6617], ["O", 0.8617, 0.688, 0.8691], ["Al", 0.9035, 0.8018, 0.8421], ["O", 0.738, 0.0008, 0.8465], ["O", 0.8034, 0.8257, 0.6685], ["Ga", 0.5889, 0.8042, 0.7609], ["Ga", 0.6369, 0.0051, 0.8745], ["O", 0.1779, 0.0767, 0.7194], ["O", 0.2886, 0.0767, 0.8703], ["Ga", 0.8572, 0.1066, 0.7771], ["Ga", 0.69, 0.8785, 0.9224], ["O", 0.4392, 0.9864, 0.7225], ["O", 0.4811, 0.19, 0.7596], ["O", 0.3545, 0.05, 0.8109], ["O", 0.004, 0.0057, 0.9634], ["O", 0.0339, 0.0265, 0.622], ["O", 0.9937, 0.2605, 0.868], ["O", 0.2368, 0.9105, 0.7573], ["O", 0.5403, 0.0977, 0.865], ["O", 0.1189, 0.9221, 0.9176], ["Ga", 0.163, 0.5679, 0.6948], ["Ga", 0.8234, 0.4994, 0.6433], ["O", 0.7528, 0.7245, 0.819], ["O", 0.1031, 0.1301, 0.6707], ["Ga", 0.8645, 0.8176, 0.7872], ["O", 0.324, 0.819, 0.8562], ["O", 0.2499, 0.1713, 0.7861], ["O", 0.1875, 0.5522, 0.7554], ["O", 0.8524, 0.198, 0.6216], ["Al", 0.4283, 0.22, 0.7933], ["Ga", 0.6515, 0.155, 0.9481], ["Ga", 0.5836, 0.3808, 0.933], ["O", 0.4997, 0.4975, 0.6222], ["O", 0.9725, 0.4974, 0.6208], ["O", 0.9749, 0.1412, 0.809], ["O", 0.2932, 0.4417, 0.8657], ["Ga", 0.1164, 0.0202, 0.8868], ["Ga", 0.4515, 0.1404, 0.8935], ["O", 0.5036, 0.6492, 0.6661], ["O", 0.3404, 0.1864, 0.6211], ["Ga", 0.9514, 0.1936, 0.9044], ["Ga", 0.5137, 0.8411, 0.6418], ["Ga", 0.2954, 0.9734, 0.9439], ["Ga", 0.8324, 0.3686, 0.6996], ["Al", 0.1725, 0.4846, 0.9405], ["O", 0.8929, 0.0353, 0.7148], ["O", 0.7635, 0.5125, 0.9187], ["O", 0.788, 0.1315, 0.9621], ["Al", 0.2483, 0.2348, 0.6964], ["O", 0.5561, 0.0059, 0.6197], ["O", 0.6198, 0.7995, 0.7224], ["O", 0.6133, 0.7866, 0.9566], ["O", 0.5993, 0.2223, 0.9195], ["O", 0.537, 0.384, 0.8064], ["Ga", 0.4974, 0.322, 0.6423], ["O", 0.7324, 0.4421, 0.7191], ["O", 0.0072, 0.4157, 0.712], ["O", 0.4156, 0.7863, 0.7676], ["O", 0.2523, 0.4372, 0.8033], ["O", 0.1432, 0.319, 0.9631], ["O", 0.8278, 0.8276, 0.9189], ["Ga", 0.3337, 0.0777, 0.734], ["Ga", 0.1715, 0.9662, 0.7886], ["Ga", 0.0013, 0.3662, 0.64], ["O", 0.3403, 0.3424, 0.662], ["O", 0.4785, 0.029, 0.9641], ["O", 0.097, 0.8765, 0.6706], ["Ga", 0.3398, 0.5095, 0.6444], ["O", 0.7651, 0.6381, 0.7701], ["O", 0.4492, 0.3117, 0.904], ["Ga", 0.1537, 0.172, 0.9471], ["O", 0.571, 0.6011, 0.9066], ["O", 0.9807, 0.9755, 0.8594], ["O", 0.6514, 0.8098, 0.6224], ["O", 0.8741, 0.6771, 0.9632], ["Ga", 0.3443, 0.7927, 0.8927], ["O", 0.6654, 0.3356, 0.6205], ["O", 0.3394, 0.6649, 0.7106], ["O", 0.5383, 0.1719, 0.6616], ["O", 0.9047, 0.7698, 0.7194], ["O", 0.7148, 0.1379, 0.7729], ["O", 0.6395, 0.9687, 0.6719], ["O", 0.7623, 0.9112, 0.776], ["Ga", 0.6193, 0.5643, 0.7982], ["Ga", 0.4724, 0.5999, 0.943], ["Ga", 0.4811, 0.6326, 0.7051], ["O", 0.213, 0.6174, 0.9043], ["Ga", 0.9787, 0.8485, 0.9437], ["O", 0.5696, 0.5382, 0.717], ["Ga", 0.3255, 0.5843, 0.7802], ["O", 0.416, 0.2407, 0.7053], ["O", 0.1536, 0.8214, 0.6186], ["O", 0.1515, 0.7183, 0.711], ["Ga", 0.2353, 0.8684, 0.6502], ["Ga", 0.5286, 0.0412, 0.6875], ["O", 0.6381, 0.4605, 0.6654], ["O", 0.3147, 0.462, 0.9243], ["Ga", 0.8713, 0.5173, 0.9482], ["O", 0.54, 0.8438, 0.8973], ["Al", 0.5735, 0.3959, 0.7001], ["Ga", 0.9841, 0.9475, 0.6573], ["Ga", 0.2931, 0.7812, 0.7393], ["Ga", 0.6622, 0.668, 0.6432], ["Ga", 0.1904, 0.201, 0.6368], ["Ga", 0.1142, 0.3805, 0.737], ["O", 0.8324, 0.3205, 0.662], ["O", 0.0227, 0.8495, 0.8132], ["O", 0.3205, 0.62, 0.9614], ["O", 0.515, 0.6278, 0.7785], ["Ga", 0.9245, 0.1042, 0.8453], ["Ga", 0.0077, 0.7297, 0.6955], ["Ga", 0.683, 0.1797, 0.6384], ["Ga", 0.4042, 0.4446, 0.8927], ["O", 0.926, 0.5665, 0.6765]]}, "structure_after_r2scan": {"lattice_angstrom": [[9.567, 5.524, 0.0], [-9.567, 5.524, 0.0], [0.0, 0.0, 48.096]], "sites_fractional": [["Ga", 0.9989, 0.5045, 0.583], ["Ga", 0.1693, 0.8343, 0.5821], ["Ga", 0.0016, 1.0, 0.584], ["Ga", 0.1667, 0.3365, 0.5815], ["Ga", 0.3362, 0.6683, 0.5846], ["Ga", 0.3358, 0.1685, 0.5824], ["Ga", 0.5013, 0.5021, 0.5836], ["Ga", 0.6652, 0.8331, 0.5842], ["Ga", 0.5067, 0.0019, 0.5827], ["Ga", 0.6688, 0.3367, 0.5816], ["Ga", 0.8317, 0.6668, 0.585], ["Ga", 0.8375, 0.1704, 0.5836], ["N", 0.1695, 0.6663, 0.5701], ["N", 0.3385, 0.003, 0.5702], ["N", 0.1674, 0.1678, 0.57], ["N", 0.3353, 0.5019, 0.5701], ["N", 0.5004, 0.833, 0.5697], ["N", 0.5013, 0.3359, 0.5696], ["N", 0.6679, 0.6682, 0.5703], ["N", 0.8342, 0.0008, 0.5712], ["N", 0.671, 0.1707, 0.5695], ["N", 0.8337, 0.5047, 0.5696], ["N", 0.9983, 0.8326, 0.5705], ["N", 0.0014, 0.3377, 0.5696], ["Ga", 0.1675, 0.6662, 0.5296], ["Ga", 0.3345, 0.0005, 0.5295], ["Ga", 0.1665, 0.1665, 0.5294], ["Ga", 0.3341, 0.501, 0.5295], ["Ga", 0.4999, 0.8328, 0.5295], ["Ga", 0.5002, 0.3341, 0.5293], ["Ga", 0.6673, 0.667, 0.5299], ["Ga", 0.8332, 0.9999, 0.5301], ["Ga", 0.6674, 0.1671, 0.5292], ["Ga", 0.8337, 0.5014, 0.5293], ["Ga", 0.9988, 0.8328, 0.5299], ["Ga", 0.9998, 0.334, 0.5293], ["N", 0.0, 0.5, 0.5161], ["N", 0.1667, 0.8333, 0.5161], ["N", 0.0, 0.0, 0.5161], ["N", 0.1667, 0.3333, 0.5161], ["N", 0.3333, 0.6667, 0.5161], ["N", 0.3333, 0.1667, 0.5161], ["N", 0.5, 0.5, 0.5161], ["N", 0.6667, 0.8333, 0.5161], ["N", 0.5, 0.0, 0.5161], ["N", 0.6667, 0.3333, 0.5161], ["N", 0.8333, 0.6667, 0.5161], ["N", 0.8333, 0.1667, 0.5161], ["Ga", 0.0, 0.5, 0.4754], ["Ga", 0.1667, 0.8333, 0.4754], ["Ga", 0.0, 0.0, 0.4754], ["Ga", 0.1667, 0.3333, 0.4754], ["Ga", 0.3333, 0.6667, 0.4754], ["Ga", 0.3333, 0.1667, 0.4754], ["Ga", 0.5, 0.5, 0.4754], ["Ga", 0.6667, 0.8333, 0.4754], ["Ga", 0.5, 0.0, 0.4754], ["Ga", 0.6667, 0.3333, 0.4754], ["Ga", 0.8333, 0.6667, 0.4754], ["Ga", 0.8333, 0.1667, 0.4754], ["N", 0.1667, 0.6667, 0.4621], ["N", 0.3333, 1.0, 0.4621], ["N", 0.1667, 0.1667, 0.4621], ["N", 0.3333, 0.5, 0.4621], ["N", 0.5, 0.8333, 0.4621], ["N", 0.5, 0.3333, 0.4621], ["N", 0.6667, 0.6667, 0.4621], ["N", 0.8333, 1.0, 0.4621], ["N", 0.6667, 0.1667, 0.4621], ["N", 0.8333, 0.5, 0.4621], ["N", 0.0, 0.8333, 0.4621], ["N", 1.0, 0.3333, 0.4621], ["Ga", 0.1667, 0.6667, 0.4214], ["Ga", 0.3333, 1.0, 0.4214], ["Ga", 0.1667, 0.1667, 0.4214], ["Ga", 0.3333, 0.5, 0.4214], ["Ga", 0.5, 0.8333, 0.4214], ["Ga", 0.5, 0.3333, 0.4214], ["Ga", 0.6667, 0.6667, 0.4214], ["Ga", 0.8333, 1.0, 0.4214], ["Ga", 0.6667, 0.1667, 0.4214], ["Ga", 0.8333, 0.5, 0.4214], ["Ga", 0.0, 0.8333, 0.4214], ["Ga", 1.0, 0.3333, 0.4214], ["N", 0.0, 0.5, 0.4081], ["N", 0.1667, 0.8333, 0.4081], ["N", 0.0, 0.0, 0.4081], ["N", 0.1667, 0.3333, 0.4081], ["N", 0.3333, 0.6667, 0.4081], ["N", 0.3333, 0.1667, 0.4081], ["N", 0.5, 0.5, 0.4081], ["N", 0.6667, 0.8333, 0.4081], ["N", 0.5, 0.0, 0.4081], ["N", 0.6667, 0.3333, 0.4081], ["N", 0.8333, 0.6667, 0.4081], ["N", 0.8333, 0.1667, 0.4081], ["Ga", 0.0, 0.5, 0.3674], ["Ga", 0.1667, 0.8333, 0.3674], ["Ga", 0.0, 0.0, 0.3674], ["Ga", 0.1667, 0.3333, 0.3674], ["Ga", 0.3333, 0.6667, 0.3674], ["Ga", 0.3333, 0.1667, 0.3674], ["Ga", 0.5, 0.5, 0.3674], ["Ga", 0.6667, 0.8333, 0.3674], ["Ga", 0.5, 0.0, 0.3674], ["Ga", 0.6667, 0.3333, 0.3674], ["Ga", 0.8333, 0.6667, 0.3674], ["Ga", 0.8333, 0.1667, 0.3674], ["N", 0.1667, 0.6667, 0.3541], ["N", 0.3333, 1.0, 0.3541], ["N", 0.1667, 0.1667, 0.3541], ["N", 0.3333, 0.5, 0.3541], ["N", 0.5, 0.8333, 0.3541], ["N", 0.5, 0.3333, 0.3541], ["N", 0.6667, 0.6667, 0.3541], ["N", 0.8333, 1.0, 0.3541], ["N", 0.6667, 0.1667, 0.3541], ["N", 0.8333, 0.5, 0.3541], ["N", 0.0, 0.8333, 0.3541], ["N", 1.0, 0.3333, 0.3541], ["H", 0.3333, 1.0, 0.3328], ["H", 0.1667, 0.1667, 0.3328], ["H", 0.3333, 0.5, 0.3328], ["H", 0.5, 0.8333, 0.3328], ["H", 0.6667, 0.6667, 0.3328], ["H", 0.6667, 0.1667, 0.3328], ["H", 0.8333, 0.5, 0.3328], ["H", 0.0, 0.8333, 0.3328], ["H", 1.0, 0.3333, 0.3328], ["Ga", 0.0046, 0.4997, 0.0001], ["Ga", 0.1632, 0.8308, 0.0015], ["Ga", 0.998, 0.9998, 0.0019], ["Ga", 0.1646, 0.3327, 0.0009], ["Ga", 0.3315, 0.6623, 0.9989], ["Ga", 0.329, 0.1613, 0.9991], ["Ga", 0.5023, 0.492, 0.9991], ["Ga", 0.6596, 0.8288, 0.9964], ["Ga", 0.495, 0.0001, 0.0013], ["Ga", 0.6702, 0.3342, 0.0023], ["Ga", 0.8365, 0.6694, 0.0013], ["Ga", 0.8286, 0.1625, 0.9989], ["N", 0.1684, 0.6654, 0.0135], ["N", 0.3287, 0.9987, 0.0144], ["N", 0.1668, 0.1668, 0.0136], ["N", 0.3369, 0.4973, 0.013], ["N", 0.4975, 0.8315, 0.0119], ["N", 0.498, 0.3264, 0.013], ["N", 0.6652, 0.6655, 0.0119], ["N", 0.8261, 0.9938, 0.0123], ["N", 0.6651, 0.1653, 0.0142], ["N", 0.8379, 0.5025, 0.0137], ["N", 0.9987, 0.8345, 0.0149], ["N", 0.9958, 0.3299, 0.0133], ["Ga", 0.1673, 0.6665, 0.054], ["Ga", 0.3328, 0.0004, 0.0543], ["Ga", 0.1673, 0.167, 0.0541], ["Ga", 0.3341, 0.4998, 0.0536], ["Ga", 0.4999, 0.8328, 0.0532], ["Ga", 0.499, 0.3321, 0.0539], ["Ga", 0.6663, 0.6672, 0.0532], ["Ga", 0.8313, 0.9987, 0.0533], ["Ga", 0.6668, 0.1663, 0.0543], ["Ga", 0.8348, 0.5008, 0.0543], ["Ga", 0.0001, 0.8337, 0.0547], ["Ga", 0.9989, 0.3326, 0.0538], ["N", 0.0, 0.5, 0.0673], ["N", 0.1667, 0.8333, 0.0673], ["N", 0.0, 0.0, 0.0673], ["N", 0.1667, 0.3333, 0.0673], ["N", 0.3333, 0.6667, 0.0673], ["N", 0.3333, 0.1667, 0.0673], ["N", 0.5, 0.5, 0.0673], ["N", 0.6667, 0.8333, 0.0673], ["N", 0.5, 0.0, 0.0673], ["N", 0.6667, 0.3333, 0.0673], ["N", 0.8333, 0.6667, 0.0673], ["N", 0.8333, 0.1667, 0.0673], ["Ga", 0.0, 0.5, 0.108], ["Ga", 0.1667, 0.8333, 0.108], ["Ga", 0.0, 0.0, 0.108], ["Ga", 0.1667, 0.3333, 0.108], ["Ga", 0.3333, 0.6667, 0.108], ["Ga", 0.3333, 0.1667, 0.108], ["Ga", 0.5, 0.5, 0.108], ["Ga", 0.6667, 0.8333, 0.108], ["Ga", 0.5, 0.0, 0.108], ["Ga", 0.6667, 0.3333, 0.108], ["Ga", 0.8333, 0.6667, 0.108], ["Ga", 0.8333, 0.1667, 0.108], ["N", 0.1667, 0.6667, 0.1213], ["N", 0.3333, 1.0, 0.1213], ["N", 0.1667, 0.1667, 0.1213], ["N", 0.3333, 0.5, 0.1213], ["N", 0.5, 0.8333, 0.1213], ["N", 0.5, 0.3333, 0.1213], ["N", 0.6667, 0.6667, 0.1213], ["N", 0.8333, 1.0, 0.1213], ["N", 0.6667, 0.1667, 0.1213], ["N", 0.8333, 0.5, 0.1213], ["N", 0.0, 0.8333, 0.1213], ["N", 1.0, 0.3333, 0.1213], ["Ga", 0.1667, 0.6667, 0.162], ["Ga", 0.3333, 1.0, 0.162], ["Ga", 0.1667, 0.1667, 0.162], ["Ga", 0.3333, 0.5, 0.162], ["Ga", 0.5, 0.8333, 0.162], ["Ga", 0.5, 0.3333, 0.162], ["Ga", 0.6667, 0.6667, 0.162], ["Ga", 0.8333, 1.0, 0.162], ["Ga", 0.6667, 0.1667, 0.162], ["Ga", 0.8333, 0.5, 0.162], ["Ga", 0.0, 0.8333, 0.162], ["Ga", 1.0, 0.3333, 0.162], ["N", 0.0, 0.5, 0.1753], ["N", 0.1667, 0.8333, 0.1753], ["N", 0.0, 0.0, 0.1753], ["N", 0.1667, 0.3333, 0.1753], ["N", 0.3333, 0.6667, 0.1753], ["N", 0.3333, 0.1667, 0.1753], ["N", 0.5, 0.5, 0.1753], ["N", 0.6667, 0.8333, 0.1753], ["N", 0.5, 0.0, 0.1753], ["N", 0.6667, 0.3333, 0.1753], ["N", 0.8333, 0.6667, 0.1753], ["N", 0.8333, 0.1667, 0.1753], ["Ga", 0.0, 0.5, 0.216], ["Ga", 0.1667, 0.8333, 0.216], ["Ga", 0.0, 0.0, 0.216], ["Ga", 0.1667, 0.3333, 0.216], ["Ga", 0.3333, 0.6667, 0.216], ["Ga", 0.3333, 0.1667, 0.216], ["Ga", 0.5, 0.5, 0.216], ["Ga", 0.6667, 0.8333, 0.216], ["Ga", 0.5, 0.0, 0.216], ["Ga", 0.6667, 0.3333, 0.216], ["Ga", 0.8333, 0.6667, 0.216], ["Ga", 0.8333, 0.1667, 0.216], ["N", 0.1667, 0.6667, 0.2293], ["N", 0.3333, 1.0, 0.2293], ["N", 0.1667, 0.1667, 0.2293], ["N", 0.3333, 0.5, 0.2293], ["N", 0.5, 0.8333, 0.2293], ["N", 0.5, 0.3333, 0.2293], ["N", 0.6667, 0.6667, 0.2293], ["N", 0.8333, 1.0, 0.2293], ["N", 0.6667, 0.1667, 0.2293], ["N", 0.8333, 0.5, 0.2293], ["N", 0.0, 0.8333, 0.2293], ["N", 1.0, 0.3333, 0.2293], ["H", 0.3333, 1.0, 0.2505], ["H", 0.1667, 0.1667, 0.2505], ["H", 0.3333, 0.5, 0.2505], ["H", 0.5, 0.8333, 0.2505], ["H", 0.6667, 0.6667, 0.2505], ["H", 0.6667, 0.1667, 0.2505], ["H", 0.8333, 0.5, 0.2505], ["H", 0.0, 0.8333, 0.2505], ["H", 1.0, 0.3333, 0.2505], ["O", 0.0931, 0.1506, 0.9104], ["O", 0.6833, 0.1845, 0.7107], ["O", 0.3743, 0.9617, 0.9123], ["O", 0.3798, 0.8692, 0.6657], ["Ga", 0.7423, 0.919, 0.6945], ["O", 0.0259, 0.2206, 0.7605], ["Ga", 0.6057, 0.1391, 0.7456], ["O", 0.0201, 0.5074, 0.9608], ["O", 0.7015, 0.3544, 0.9637], ["O", 0.8008, 0.6415, 0.6242], ["O", 0.2334, 0.3632, 0.7146], ["O", 0.0088, 0.9415, 0.7673], ["Ga", 0.1473, 0.4478, 0.8832], ["Ga", 0.9925, 0.9664, 0.7307], ["O", 0.7647, 0.0624, 0.9078], ["Ga", 0.746, 0.6068, 0.7333], ["O", 0.1619, 0.3434, 0.6209], ["Ga", 0.7578, 0.6604, 0.8995], ["O", 0.0344, 0.3739, 0.9159], ["O", 0.3604, 0.6707, 0.6229], ["O", 0.5244, 0.4802, 0.9605], ["O", 0.303, 0.1497, 0.9591], ["O", 0.1539, 0.8425, 0.9641], ["Ga", 0.1453, 0.2543, 0.7918], ["Ga", 0.3577, 0.9869, 0.8461], ["O", 0.1626, 0.4851, 0.6621], ["O", 0.8629, 0.6887, 0.87], ["Al", 0.9018, 0.799, 0.8424], ["O", 0.7342, 0.9977, 0.8472], ["O", 0.8007, 0.825, 0.6683], ["Ga", 0.5861, 0.8022, 0.7611], ["Ga", 0.6336, 0.0042, 0.875], ["O", 0.1741, 0.0727, 0.7195], ["O", 0.2869, 0.079, 0.8703], ["Ga", 0.8534, 0.099, 0.7773], ["Ga", 0.6877, 0.8789, 0.9228], ["O", 0.4348, 0.9833, 0.7223], ["O", 0.4779, 0.1858, 0.7599], ["O", 0.351, 0.0447, 0.8113], ["O", 0.0049, 0.0077, 0.9634], ["O", 0.032, 0.0264, 0.622], ["O", 0.9921, 0.2597, 0.8681], ["O", 0.235, 0.9076, 0.7575], ["O", 0.5363, 0.095, 0.8651], ["O", 0.1174, 0.9229, 0.9175], ["Ga", 0.1605, 0.5637, 0.6958], ["Ga", 0.8204, 0.4985, 0.6435], ["O", 0.7499, 0.7177, 0.8195], ["O", 0.1015, 0.1273, 0.6709], ["Ga", 0.8615, 0.8102, 0.7875], ["O", 0.3118, 0.8156, 0.8577], ["O", 0.2456, 0.1643, 0.7861], ["O", 0.1785, 0.5401, 0.7558], ["O", 0.8507, 0.1985, 0.6216], ["Al", 0.4239, 0.214, 0.7936], ["Ga", 0.6506, 0.1584, 0.9481], ["Ga", 0.5818, 0.3822, 0.9329], ["O", 0.4981, 0.4981, 0.6224], ["O", 0.9696, 0.4962, 0.621], ["O", 0.9709, 0.1397, 0.8094], ["O", 0.2912, 0.4464, 0.866], ["Ga", 0.1146, 0.0209, 0.8868], ["Ga", 0.4505, 0.1435, 0.8935], ["O", 0.5017, 0.6503, 0.6661], ["O", 0.3382, 0.1878, 0.621], ["Ga", 0.9496, 0.1935, 0.9045], ["Ga", 0.5116, 0.8398, 0.6419], ["Ga", 0.296, 0.9782, 0.9442], ["Ga", 0.8277, 0.3666, 0.6997], ["Al", 0.1718, 0.4906, 0.9399], ["O", 0.8908, 0.0332, 0.7149], ["O", 0.7617, 0.5138, 0.9189], ["O", 0.7871, 0.1342, 0.9619], ["Al", 0.2444, 0.2315, 0.6966], ["O", 0.5546, 0.0044, 0.6196], ["O", 0.6177, 0.8013, 0.7224], ["O", 0.6123, 0.7882, 0.9571], ["O", 0.5996, 0.2248, 0.9191], ["O", 0.5346, 0.3791, 0.8061], ["Ga", 0.4946, 0.3194, 0.6426], ["O", 0.7273, 0.4388, 0.7194], ["O", 0.0016, 0.4118, 0.7122], ["O", 0.4099, 0.7786, 0.767], ["O", 0.2539, 0.4306, 0.8023], ["O", 0.1425, 0.3206, 0.963], ["O", 0.8265, 0.8289, 0.9196], ["Ga", 0.3301, 0.0762, 0.7343], ["Ga", 0.1678, 0.9604, 0.7888], ["Ga", 0.9986, 0.3661, 0.6405], ["O", 0.3372, 0.3417, 0.6622], ["O", 0.4785, 0.0332, 0.9643], ["O", 0.0933, 0.8731, 0.6707], ["Ga", 0.337, 0.5091, 0.6447], ["O", 0.7623, 0.6316, 0.7704], ["O", 0.4471, 0.314, 0.9041], ["Ga", 0.153, 0.1747, 0.9469], ["O", 0.57, 0.6043, 0.9067], ["O", 0.979, 0.9743, 0.8593], ["O", 0.6488, 0.8085, 0.6222], ["O", 0.8751, 0.6785, 0.9633], ["Ga", 0.3395, 0.7932, 0.894], ["O", 0.6632, 0.334, 0.6206], ["O", 0.3367, 0.6623, 0.7113], ["O", 0.5325, 0.1676, 0.6612], ["O", 0.9005, 0.767, 0.7196], ["O", 0.7085, 0.1258, 0.7721], ["O", 0.6389, 0.9693, 0.6716], ["O", 0.7596, 0.9042, 0.7763], ["Ga", 0.6159, 0.5595, 0.7981], ["Ga", 0.4711, 0.6016, 0.9433], ["Ga", 0.4807, 0.6349, 0.7052], ["O", 0.2089, 0.6166, 0.9057], ["Ga", 0.9795, 0.8503, 0.9438], ["O", 0.567, 0.5382, 0.7169], ["Ga", 0.3225, 0.577, 0.779], ["O", 0.4124, 0.2391, 0.7055], ["O", 0.1547, 0.8242, 0.6188], ["O", 0.1483, 0.7158, 0.7111], ["Ga", 0.2327, 0.8656, 0.6509], ["Ga", 0.5251, 0.0388, 0.6874], ["O", 0.6344, 0.4575, 0.6657], ["O", 0.3137, 0.4638, 0.9245], ["Ga", 0.8691, 0.5176, 0.9483], ["O", 0.5355, 0.8442, 0.8984], ["Al", 0.5695, 0.3948, 0.7004], ["Ga", 0.9823, 0.9459, 0.6573], ["Ga", 0.2926, 0.7837, 0.7389], ["Ga", 0.6597, 0.6676, 0.6431], ["Ga", 0.1883, 0.2011, 0.6372], ["Ga", 0.1056, 0.3713, 0.7371], ["O", 0.8287, 0.3192, 0.6621], ["O", 0.0204, 0.8441, 0.8136], ["O", 0.3197, 0.6227, 0.9615], ["O", 0.5135, 0.6242, 0.778], ["Ga", 0.9206, 0.102, 0.8457], ["Ga", 0.0043, 0.7275, 0.6958], ["Ga", 0.6803, 0.1779, 0.6386], ["Ga", 0.4018, 0.4475, 0.893], ["O", 0.9208, 0.5647, 0.6768]]}, "definitions": "The barrier for holes is the channel's valence edge less the insulator's, and that for electrons is the insulator's conduction edge less the channel's. By our own rule, the glass's valence edge passes over one filled level for every 20 anions, which in oxides usually puts it 0.2 to 0.7 eV under the highest, and with nitrogen can put it further. Its conduction edge passes over up to as many empty levels that are spread over fewer than ten atoms.", "run_times": ["r²SCAN and HSE06 on the channel's crystal (4 atoms): 11 s on 16 vCPUs (Intel Xeon).", "melt, quench and vibrations of the glass with PET-MAD, 6 runs (125 atoms): 2,692 to 2,818 s each on 4 vCPUs (AMD EPYC).", "r²SCAN relaxation of the glass in the DFT code, 6 runs (125 atoms): 127 to 565 s each on 16 vCPUs (AMD EPYC, Intel Xeon).", "levels of the glass in the DFT code, once with HSE06 and twice with dielectric-dependent PBE0, 6 runs (125 atoms): 370 to 1,237 s each on 16 vCPUs (AMD EPYC, Intel Xeon).", "melt and quench of the insulator on the channel with PET-MAD, 10 runs (307 atoms): 1,261 to 2,136 s each on 16 vCPUs (AMD EPYC).", "r²SCAN relaxation of the stack in the DFT code, 10 runs (397 atoms): 317 to 622 s each on 16 vCPUs (AMD EPYC, Intel Xeon)."]}